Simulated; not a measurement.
{"formula": "NbFe6Ge6", "space_group": "P6/mmm", "property": "Bader charges", "method": {"name": "r²SCAN, with Bader's analysis of the density", "program": "our DFT code", "known_error": "In our tests on over 100 crystals, our DFT code's and VASP's mean charges of an element differed by 0.01 e in the median, and by about 0.3 e at most, in perchlorates, where our DFT code's match a calculation with all the electrons."}, "notes": ["Sites are numbered by element in the order of the structure's list, and are given only where an element's atoms differ by 0.05 e or more.", "A Bader charge is not an oxidation state: in a salt it's usually smaller, and in an alloy it also counts how the atoms share the space.", "Our own script averages the atoms' charges, and gives any maximum of the density on a bond between two like atoms of a non-metal or metalloid to those atoms.", "Electrons between the atoms, as in an electride, count as an atom's unless the density has a maximum there.", "The remaining notes are on the crystal's structure and ground state.", "r²SCAN puts the magnetic metals Cr, Fe and Co too low in energy beside many of their compounds, so one that has been made can seem unstable, most of all where that element is among its competing phases.", "r²SCAN can give a metal moments that are too large, or that the real one lacks, and can choose the wrong order."], "structure": {"cell": {"a": 5.017, "c": 8.115}, "sites": [["Nb", "1a", 0, 0, 0], ["Fe", "6i", 0.5, 0, 0.2497], ["Ge", "2c", "1/3", "2/3", 0], ["Ge", "2d", "1/3", "2/3", 0.5], ["Ge", "2e", 0, 0, 0.333]], "relaxed_in": "r²SCAN", "starting_structure": "a calculated one from the Materials Project"}, "values": {"mean_charges_e": {"Nb": 1.06, "Fe": 0.16, "Ge": -0.34}, "charges_of_unlike_sites_e": {"Ge1": -0.59, "Ge2": -0.12, "Ge3": -0.32}, "mean_basin_volumes_Å3": {"Nb": 15.1, "Fe": 11.1, "Ge": 15.9}}, "ground_state": {"method": "r²SCAN", "program": "our DFT code", "energy_above_hull_meV_per_atom": 11, "magnetic_order": "antiferromagnetic"}, "run_times": {"this_property": ["Our DFT code, r²SCAN single point with Bader charges (13 atoms, 600 k-points, spin-polarised): 37 s on 16 vCPUs (AMD EPYC)."]}}